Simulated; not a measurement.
{"material": "amorphous SiO₂/largely crystalline HfO₂ with an oxide layer of 75% P and 25% Li", "family": "dipole layers between amorphous silica and largely crystalline hafnia", "design": {"dopant": "Li", "codopant": "P", "share": 75}, "added_cations_1e14_per_cm2": {"Li": 1.81, "P": 5.44}, "method": "Learned potentials made this structure. NEP89 quenched the two films, and PET-MAD relaxed them, and then, with every mass set to 25 u, melted the middle of the stack at 5000 K, held it at 3200 K for 4.5 ps, cooled it to 1400 K in 9 ps and then to 100 K, and relaxed it. r²SCAN at 500 eV (PAW, Γ point, dipole correction) then relaxed it for up to 12 steps, towards 0.12 eV/Å. Atoms tagged 0 stayed where the potentials put them, and those tagged 2 moved as one body. The undoped stacks' and crystalline oxides' values were calculated beforehand in the DFT code, with the same PAW files. A threshold shift is the vacuum step of a blank, which is the same stack with a layer of HfO₂, less this stack's. In trials with P alone, no chain of bonds joined the silica to the hafnia in 3 of 16 cells. The shift of such a cell is that of two separate faces with the oxide between them, and not of a bonded gate stack.", "check_against_measurements": "This method missed its check: for six elements, differences between mean shifts were 0.32 V off, where 0.25 was allowed and predicting no change gives 0.44. That supports a large change's direction, and not its size. The other quantities are unchecked. No measured shift was compared for Li. No measured shift was compared for P.", "limits": "There is no silicon channel, gate metal or fixed charge, and the layer was put at the interface by hand. The potentials have no explicit long-range electrostatics. PET-MAD's energies favour large dipoles more than r²SCAN's do, so it probably exaggerates differences between layers. The slab's free faces can set its gap. The melt's height is fixed by an assumed volume for each oxide, which the added thickness mostly repeats.", "note": "This is one small glass. Its step scatters from glass to glass by 0.6 to 1.2 V, depending on the layer, so only the mean of many is a prediction. A state's shares are as the DFT code divides it among the atoms, and another division would give other shares.", "zero_of_the_shifts": "The blank only adds HfO₂ to HfO₂, which should shift nothing, yet its vacuum step lies 0.26 ± 0.05 V from that of the stack with no layer, for an unknown cause. So the zero of these shifts is unsure by about that much, and those from the blank were mostly more negative than the measured ones.", "threshold_shift_of_all_cells_V": {"mean": -0.681, "standard_error": 0.123, "cells": 127, "mean_from_the_stack_with_no_layer": -0.417}, "r2SCAN": {"vacuum_step_hafnia_less_silica_eV": -1.15, "slab_gap_eV": 4.021, "highest_filled_state_shares": {"O": 0.95, "Si": 0.0, "Hf": 0.0, "Li": 0.0, "P": 0.05}, "lowest_empty_state_shares": {"O": 0.39, "Si": 0.0, "Hf": 0.61, "Li": 0.0, "P": 0.0}, "threshold_shift_V": -0.777, "largest_force_left_eV_per_angstrom": 0.239, "dopants": {"Li": {"effective_coordination_number": 2.87, "oxygen_bond_angstrom": 1.912, "share_of_its_oxygens_on_Si": 0.0, "share_of_its_oxygens_on_Hf": 0.25}, "P": {"effective_coordination_number": 3.86, "oxygen_bond_angstrom": 1.537, "share_of_its_oxygens_on_Si": 0.17, "share_of_its_oxygens_on_Hf": 0.57}}, "Si_O_Si_bridges": 46, "oxygens_on_one_Si": 4, "O_O_bonds": 0}, "structure_from_the_learned_potentials": {"cell_angstrom": [10.5, 10.5, 30.0], "elements": "O O O O Si O O Si Si Si O O Si O O O O Si Si O O O O O Si Si O Si O O O O O Si Si Si O Si Si Si Si O O O O O O Si O O O O O O O O O O Si Si Si O O Si O O Si O O O Si O O O O O Hf O O Hf O O O O Hf O O O O O O O Hf O Hf O Hf O O Hf O O Hf Hf Hf Hf O Hf Hf O O Hf O O Hf O O O O O O Hf Hf O Hf O O O O O Hf Hf Hf O O Hf O Hf O O Hf O O O O O O Li O O O P P P O O Li O P O O O O O P P O O", "tags": "101101000001100010010001011001010111111110001101100101011110111010010001211112222122122111112211122211121112211212122121211121121212222212211222111111111111111111111111", "positions_angstrom": [[2.517, 6.566, 10.617], [8.428, 9.501, 7.578], [1.207, 2.482, 9.812], [6.538, 8.061, 16.725], [6.46, 1.243, 6.101], [9.178, 4.667, 12.804], [7.334, 5.438, 5.818], [0.918, 10.482, 6.615], [5.293, 10.36, 8.346], [8.407, 6.592, 6.276], [3.147, 2.494, 6.184], [8.162, 2.434, 13.991], [6.469, 8.014, 11.09], [2.041, 4.934, 6.154], [6.105, 4.55, 8.068], [6.341, 0.931, 7.694], [5.097, 10.382, 9.93], [0.314, 2.493, 8.428], [7.405, 8.448, 8.273], [4.98, 7.609, 10.532], [0.814, 1.424, 7.338], [8.409, 8.034, 5.446], [5.873, 8.886, 7.885], [4.656, 5.072, 10.351], [0.693, 5.272, 7.022], [5.119, 10.374, 11.564], [5.525, 1.376, 11.992], [3.574, 0.929, 6.229], [9.287, 2.164, 8.821], [5.409, 2.735, 9.759], [3.861, 0.274, 7.705], [3.704, 9.876, 12.095], [2.281, 0.068, 5.717], [0.596, 9.401, 9.399], [4.065, 6.381, 11.048], [0.113, 5.042, 12.181], [6.644, 4.598, 13.561], [1.06, 6.506, 9.831], [9.056, 1.193, 10.102], [7.892, 3.7, 13.012], [2.158, 10.085, 11.78], [7.872, 6.982, 7.769], [10.147, 10.115, 5.667], [5.003, 0.852, 5.431], [7.691, 8.745, 14.574], [0.292, 7.913, 9.92], [0.218, 3.897, 7.687], [6.415, 2.152, 10.882], [1.673, 1.095, 12.121], [9.927, 5.966, 6.251], [1.153, 6.205, 8.25], [6.253, 9.31, 12.029], [7.592, 0.254, 5.441], [1.906, 9.914, 10.19], [3.555, 4.084, 8.195], [7.478, 1.048, 10.309], [4.48, 6.114, 12.642], [7.334, 3.286, 11.549], [0.841, 2.291, 11.417], [6.264, 4.364, 6.436], [6.052, 6.024, 13.145], [9.819, 10.295, 9.831], [0.119, 5.432, 10.602], [4.898, 4.13, 9.108], [9.761, 1.877, 11.409], [6.743, 2.852, 5.986], [3.355, 4.049, 6.569], [1.035, 3.686, 12.247], [0.94, 9.397, 7.819], [4.732, 4.597, 5.881], [8.635, 9.6, 5.968], [7.484, 8.348, 9.892], [4.397, 9.598, 22.753], [5.249, 9.698, 18.91], [7.979, 9.709, 18.945], [5.61, 7.9, 20.89], [9.262, 4.541, 19.216], [7.166, 0.852, 24.513], [1.868, 9.597, 22.547], [0.626, 2.599, 24.136], [7.166, 7.855, 24.525], [8.412, 4.396, 20.918], [7.166, 4.348, 24.519], [4.723, 4.353, 24.562], [4.466, 1.054, 19.132], [4.722, 7.847, 24.564], [4.402, 2.601, 22.748], [8.273, 0.848, 20.977], [0.525, 1.075, 20.471], [5.876, 4.38, 20.734], [2.915, 4.317, 20.953], [10.494, 6.404, 19.411], [5.871, 2.599, 24.142], [9.644, 9.598, 22.756], [1.761, 5.944, 20.329], [2.451, 7.85, 20.695], [6.839, 2.706, 20.411], [4.724, 0.851, 24.564], [7.117, 6.108, 22.564], [5.87, 9.598, 24.145], [10.433, 8.331, 14.36], [10.448, 9.262, 19.699], [6.675, 9.516, 20.533], [0.621, 6.099, 24.138], [1.826, 2.639, 20.501], [9.34, 0.689, 19.321], [5.562, 2.592, 18.751], [3.283, 7.849, 23.033], [5.866, 6.1, 24.145], [8.502, 2.622, 19.009], [7.975, 6.086, 18.814], [8.53, 7.851, 23.046], [0.574, 4.036, 19.915], [7.116, 9.6, 22.56], [6.549, 6.215, 20.435], [4.4, 6.101, 22.745], [9.978, 4.353, 24.566], [5.76, 0.93, 20.687], [1.919, 7.852, 24.511], [4.469, 0.623, 16.911], [9.646, 6.103, 22.752], [9.133, 7.889, 18.91], [1.698, 9.704, 20.43], [3.098, 0.86, 20.798], [3.286, 4.35, 23.03], [3.996, 2.858, 15.922], [8.178, 7.86, 20.822], [1.873, 2.602, 22.547], [6.964, 6.78, 12.034], [1.919, 4.346, 24.504], [9.291, 9.611, 15.463], [3.288, 0.849, 23.03], [8.534, 4.351, 23.045], [9.979, 0.851, 24.565], [9.649, 2.603, 22.752], [0.624, 9.597, 24.137], [9.567, 8.6, 17.084], [8.536, 0.85, 23.042], [1.919, 0.847, 24.501], [1.394, 8.815, 12.495], [4.795, 9.1, 17.085], [1.87, 6.106, 22.551], [9.977, 7.847, 24.569], [7.121, 2.605, 22.558], [0.26, 0.998, 17.766], [2.384, 10.229, 18.425], [9.496, 3.064, 16.037], [3.468, 6.166, 15.09], [0.669, 6.391, 12.937], [3.819, 0.756, 14.403], [4.276, 5.418, 16.647], [6.422, 8.19, 15.182], [3.732, 1.422, 15.691], [1.759, 0.984, 17.72], [2.739, 5.675, 18.629], [8.158, 0.823, 16.017], [5.026, 3.703, 17.154], [2.166, 1.075, 16.242], [3.983, 6.21, 17.893], [2.482, 2.136, 18.516], [2.325, 7.452, 14.448], [6.114, 6.792, 14.587], [10.072, 0.883, 14.663], [5.172, 6.298, 18.826], [9.026, 1.896, 15.26], [1.131, 7.749, 13.628], [3.539, 7.651, 17.426], [5.176, 9.05, 15.029]]}, "structure_after_r2SCAN": {"cell_angstrom": [10.5, 10.5, 30.0], "elements": "O O O O Si O O Si Si Si O O Si O O O O Si Si O O O O O Si Si O Si O O O O O Si Si Si O Si Si Si Si O O O O O O Si O O O O O O O O O O Si Si Si O O Si O O Si O O O Si O O O O O Hf O O Hf O O O O Hf O O O O O O O Hf O Hf O Hf O O Hf O O Hf Hf Hf Hf O Hf Hf O O Hf O O Hf O O O O O O Hf Hf O Hf O O O O O Hf Hf Hf O O Hf O Hf O O Hf O O O O O O Li O O O P P P O O Li O P O O O O O P P O O", "tags": "101101000001100010010001011001010111111110001101100101011110111010010001211112222122122111112211122211121112211212122121211121121212222212211222111111111111111111111111", "positions_angstrom": [[2.492, 6.598, 10.597], [8.428, 9.501, 7.578], [1.178, 2.522, 9.833], [6.331, 8.785, 16.594], [6.46, 1.243, 6.101], [9.043, 4.778, 12.723], [7.334, 5.438, 5.818], [0.918, 10.482, 6.615], [5.293, 10.36, 8.346], [8.407, 6.592, 6.276], [3.147, 2.494, 6.184], [7.874, 2.544, 13.753], [6.427, 8.1, 11.076], [2.041, 4.934, 6.154], [6.105, 4.55, 8.068], [6.341, 0.931, 7.694], [5.073, 10.415, 9.925], [0.314, 2.493, 8.428], [7.405, 8.448, 8.273], [4.96, 7.664, 10.485], [0.814, 1.424, 7.338], [8.409, 8.034, 5.446], [5.873, 8.886, 7.885], [4.651, 5.113, 10.322], [0.693, 5.272, 7.022], [5.067, 10.464, 11.556], [5.464, 1.459, 11.997], [3.574, 0.929, 6.229], [9.287, 2.164, 8.821], [5.335, 2.716, 9.731], [3.861, 0.274, 7.705], [3.654, 10.003, 12.133], [2.281, 0.068, 5.717], [0.568, 9.435, 9.403], [4.05, 6.427, 11.006], [0.002, 5.124, 12.153], [6.579, 4.912, 13.699], [1.038, 6.534, 9.819], [9.028, 1.24, 10.122], [7.681, 3.948, 12.968], [2.103, 10.15, 11.795], [7.872, 6.982, 7.769], [10.147, 10.115, 5.667], [5.003, 0.852, 5.431], [7.64, 8.917, 14.432], [0.267, 7.942, 9.905], [0.218, 3.897, 7.687], [6.346, 2.26, 10.905], [1.576, 1.144, 12.133], [9.927, 5.966, 6.251], [1.153, 6.205, 8.25], [6.205, 9.404, 12.0], [7.592, 0.254, 5.441], [1.873, 9.95, 10.206], [3.555, 4.084, 8.195], [7.452, 1.185, 10.374], [4.412, 6.226, 12.605], [7.059, 3.559, 11.523], [0.778, 2.369, 11.437], [6.264, 4.364, 6.436], [5.925, 6.309, 13.235], [9.79, 10.332, 9.856], [0.073, 5.471, 10.57], [4.898, 4.13, 9.108], [9.702, 1.963, 11.415], [6.743, 2.852, 5.986], [3.355, 4.049, 6.569], [0.936, 3.773, 12.272], [0.94, 9.397, 7.819], [4.732, 4.597, 5.881], [8.635, 9.6, 5.968], [7.478, 8.391, 9.893], [3.902, 10.787, 22.746], [5.019, 10.784, 18.688], [7.659, 10.83, 18.889], [5.178, 9.076, 20.84], [8.85, 5.698, 19.28], [6.671, 2.041, 24.506], [1.373, 10.785, 22.54], [0.131, 3.787, 24.128], [6.671, 9.043, 24.518], [7.968, 5.542, 20.945], [6.671, 5.536, 24.512], [4.228, 5.541, 24.555], [4.07, 2.044, 19.07], [4.228, 9.035, 24.557], [3.907, 3.789, 22.741], [7.822, 2.014, 20.943], [0.11, 2.262, 20.492], [5.443, 5.514, 20.658], [2.47, 5.515, 20.929], [10.04, 7.548, 19.633], [5.376, 3.788, 24.135], [9.15, 10.787, 22.749], [1.378, 7.163, 20.328], [2.068, 9.055, 20.769], [6.38, 3.824, 20.372], [4.229, 2.04, 24.557], [6.622, 7.296, 22.557], [5.375, 10.787, 24.138], [10.42, 8.474, 14.421], [10.06, 10.433, 19.695], [6.288, 10.644, 20.482], [0.126, 7.288, 24.131], [1.44, 3.808, 20.459], [8.954, 1.855, 19.322], [5.114, 3.628, 18.708], [2.788, 9.037, 23.026], [5.371, 7.288, 24.138], [8.071, 3.788, 19.002], [7.58, 7.241, 18.848], [8.035, 9.039, 23.039], [0.22, 5.152, 19.718], [6.621, 10.789, 22.553], [6.115, 7.365, 20.417], [3.905, 7.29, 22.738], [9.483, 5.541, 24.559], [5.308, 2.002, 20.644], [1.424, 9.041, 24.504], [4.152, 1.714, 16.801], [9.151, 7.291, 22.745], [8.759, 9.012, 18.956], [1.288, 10.888, 20.444], [2.68, 2.027, 20.776], [2.791, 5.539, 23.023], [3.561, 3.869, 15.631], [7.74, 9.038, 20.839], [1.378, 3.79, 22.54], [6.907, 6.931, 12.095], [1.424, 5.534, 24.497], [9.189, 9.88, 15.287], [2.793, 2.038, 23.023], [8.039, 5.54, 23.038], [9.484, 2.039, 24.558], [9.154, 3.791, 22.745], [0.13, 10.785, 24.13], [9.395, 9.306, 17.097], [8.041, 2.039, 23.035], [1.424, 2.035, 24.494], [1.375, 8.871, 12.532], [4.788, 10.182, 16.783], [1.375, 7.294, 22.544], [9.482, 9.036, 24.562], [6.626, 3.793, 22.551], [-0.096, 2.131, 17.795], [2.031, 11.372, 18.437], [8.993, 3.346, 15.816], [3.0, 5.818, 15.227], [0.465, 6.515, 12.9], [3.43, 1.549, 14.409], [3.807, 6.289, 16.825], [6.262, 8.698, 15.043], [3.326, 2.387, 15.596], [1.394, 2.11, 17.713], [2.296, 7.214, 18.583], [7.826, 0.992, 15.768], [4.553, 4.61, 17.146], [1.793, 2.157, 16.224], [3.638, 7.388, 17.832], [2.135, 3.279, 18.46], [2.214, 7.351, 14.428], [5.812, 7.274, 14.565], [9.869, 1.194, 14.595], [4.797, 7.472, 18.796], [8.673, 2.113, 15.08], [1.047, 7.795, 13.642], [3.489, 8.789, 17.109], [5.211, 9.765, 14.738]]}, "run_times": ["melt and quench of 2 cells with the learned potential PET-MAD, 64 runs (168 atoms): 2,181 to 4,657 s each on 4 vCPUs (AMD EPYC, Intel Xeon).", "r²SCAN relaxation, 128 runs (168 atoms): 106 to 568 s each on 16 vCPUs (AMD EPYC, Intel Xeon).", "HSE06 single point, 4 runs (168 atoms): 390 to 736 s each on 16 vCPUs (AMD EPYC, Intel Xeon)."]}